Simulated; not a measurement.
{"formula": "BaCoIrAs2", "space_group": "I-4m2", "property": "Mössbauer parameters", "of": {"nucleus": "193Ir"}, "method": {"name": "r²SCAN", "program": "dft", "known_error": "These runs use the DFT code's usual PAW data, as the ground state did."}, "notes": ["The hyperfine field rests on the calculated magnetic order, leaves out its orbital and dipolar parts, which can be as large, and isn't given as a value. It has hardly been tested at this nucleus, and may be several times off.", "Spin–orbit coupling is left out, which can move the gradients at and beside Ir. In our tests it moved some heavy elements' by next to nothing, and Bi's in Bi₂Se₃ by over half.", "The gradients are those of the magnetic state, whose order, uneven filling of the orbitals or slight distortion can give a site a gradient or an asymmetry that the structure's symmetry forbids.", "The remaining notes are on the crystal's structure and ground state.", "r²SCAN puts the magnetic metals Cr, Fe and Co too low in energy beside many of their compounds, so one that has been made can seem unstable, most of all where that element is among its competing phases.", "r²SCAN can give a metal moments that are too large, or that the real one lacks, and can choose the wrong order."], "structure": {"cell": {"a": 4.088, "c": 12.569}, "sites": [["Ba", "2a", 0, 0, 0], ["Co", "2c", 0, 0.5, 0.25], ["Ir", "2d", 0, 0.5, 0.75], ["As", "4e", 0, 0, 0.3506]], "relaxed_in": "r²SCAN", "starting_structure": "a calculated one from the Alexandria database"}, "values": {"sites": {"Ir": {"isomer_shift_mm_per_s": -0.34, "quadrupole_splitting_mm_per_s": 1.22, "Vzz_1e21_V_per_m2": 7.93, "asymmetry": 0.01, "Vzz_axis": "along c", "contact_hyperfine_field_T": null}}}, "ground_state": {"method": "r²SCAN", "program": "dft", "energy_above_hull_meV_per_atom": 22, "magnetic_order": "antiferromagnetic"}, "notes_on_the_results": {"notes": ["The parameters are for atoms at rest. Velocities are for the γ ray of 73 keV. The splitting has the sign of eQVzz, for the ground level's tabulated quadrupole moment Q of +751 mb (Stone, IAEA, INDC(NDS)-0833, 2021).", "At Ir the calculation gives a contact hyperfine field of size 1.5 T.", "By Löwdin's projections in the DFT code, Ir's d orbitals hold 8.12 electrons, and dxy + dx²−y² − (dxz + dyz)/2 − dz² is −0.17, with z along the axis of Vzz. These counts move charge from anions to cations, so they compare only between sites with like neighbours, and to about 0.03 electron. A positive imbalance makes Vzz more positive, but uneven p orbitals, which aren't counted, often outweigh it.", "The isomer shift is against Ir metal, from the density at the nucleus by a straight line that is fitted to the measured shifts of 7 sites. So few sites make the known error itself unsure, and five of them are complex ions, which we calculated in salts of our own choice."]}, "run_times": {"this_property": ["r²SCAN single point with electric field gradients, 3 runs (10 atoms, 1,890 k-points, spin-polarised): 4.3 to 5.8 min each on 16 vCPUs (Intel Xeon), summing to 16 min.", "r²SCAN search for the lowest filling of the orbitals with electric field gradients (10 atoms, 1,890 k-points, spin-polarised): 5.3 min on 16 vCPUs (Intel Xeon).", "r²SCAN single point with electric field gradients on a coarser k-mesh as a check, 3 runs (10 atoms, 900 k-points, spin-polarised): 59 s to 3.8 min each on 16 vCPUs (Intel Xeon), summing to 6.3 min.", "r²SCAN search for the lowest filling of the orbitals with electric field gradients on a coarser k-mesh as a check (10 atoms, 900 k-points, spin-polarised): 1.7 min on 16 vCPUs (Intel Xeon).", "r²SCAN single point (10 atoms, 432 k-points, spin-polarised): 66 s on 16 vCPUs (AMD EPYC).", "Together these used 8.0 vCPU-hours."]}}